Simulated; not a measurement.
{"formula": "MgCrF4", "space_group": "C2/c", "property": "band gap and magnetic moments under pressure", "method": {"name": "r²SCAN+U (U = 1 eV on Cr), from cells of slightly less and more volume with the shape and atoms relaxed, at 0 K", "program": "dft", "known_error": "In our tests of r²SCAN on nine mostly stiff crystals without moments, the gap's dE/d ln V was on average 1.0 eV from the measured one and its dE/dP 7 meV per GPa, though a soft crystal's error per GPa can be many times that, and those tests say nothing of a magnet's slopes."}, "notes": ["The remaining notes are on the crystal's structure and ground state.", "In our tests on five chlorides and bromides, the gap in r²SCAN with a U was up to 1.5 eV too narrow. We have tested no fluoride, whose gap may be several eV too narrow.", "r²SCAN+U can choose the wrong magnetic order, or give one to a crystal that really has none."], "caution": "The crystal's structure or ground state is in some doubt; see the notes after the results.", "values": {"gap_slope_with_pressure_meV_per_GPa": -34.9, "gap_slope_with_log_volume_eV": 1.86, "least_direct_gap_slope_with_log_volume_eV": 1.85, "log_moment_slope_with_log_volume": 0.04, "hydrostatic_bulk_modulus_GPa": 53.3}, "structure": {"cell": {"a": 11.004, "b": 5.626, "c": 4.952, "beta": 112.22}, "sites": [["Mg", "4e", 0, 0.1778, 0.25], ["Cr", "4c", 0.25, 0.25, 0], ["F", "8f", 0.1031, 0.1044, 0.6683], ["F", "8f", 0.1324, 0.3711, 0.1885]], "relaxed_in": "r²SCAN+U (U = 1 eV on Cr)", "starting_structure": "a calculated one from the Alexandria database"}, "ground_state": {"method": "r²SCAN+U", "program": "dft", "energy_above_hull_meV_per_atom": 40, "band_gap_eV": 2.89, "magnetic_order": "ferromagnetic", "kind_of_order_is_decided_in_this_method": false}, "notes_on_the_results": {"notes": ["With 2% less and more volume (steps of 0.02 in ln V), and the shape and atoms relaxed, in the same magnetic order, the pressure changes by +1.17 and −0.96 GPa, which is a bulk modulus of 53.3 GPa. Each 1% of volume changes a by 0.11%, b by 0.77% and c by 0.15%, and the angles too.", "The r²SCAN+U gap changes by −37 meV when squeezed and by +37 meV when stretched, so dE/d ln V is 1.86 eV and dE/dP is −34.9 meV per GPa.", "The least direct gap changes by −38 meV when squeezed and by +36 meV when stretched, so its dE/d ln V is 1.85 eV and its dE/dP is −34.7 meV per GPa.", "The integral of the spin density's size, which is 0.68 μB per atom, changes by −0.08% when squeezed and by +0.07% when stretched, so d ln m/d ln V is 0.04. The net moment doesn't change.", "The remaining notes are on the crystal's structure and ground state.", "Learned potentials relaxed some other structures of this formula and put them higher, and DFT didn't calculate them, so one may still be lower.", "The lowest calculated mixture of competing phases rests on the fitted energy of Cr, with which that metal's compounds are usually off by 0.1 eV for each of its atoms, and seldom by over 0.3. Alloys and other metal-rich compounds of Cr are left out in r²SCAN+U, and one of them might lower the mixture.", "The magnetic order is undecided, since the lowest states are too close to rank with confidence.", "The gap depends on the order: in r²SCAN+U and on the same k-points, another state, with opposed spins and no net moment, has a gap that is 0.11 eV wider."]}, "run_times": {"this_property": ["r²SCAN+U relaxation in a fixed cell, 9 runs (12 atoms, 300 k-points, spin-polarised): from 15 s (1 step) to 76 s (4 steps) on 16 vCPUs (Intel Xeon), summing to 4.8 min.", "r²SCAN+U single point with band energies, 3 runs (12 atoms, 300 k-points, spin-polarised): from 16 s to 20 s (both of those: bands at 78 k-points) on 16 vCPUs (Intel Xeon), summing to 53 s.", "Together these used 91 vCPU-minutes."]}}